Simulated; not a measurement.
{"formula": "Ni3Cu", "space_group": "P-6m2", "property": "optical response and colour of a metal", "method": {"name": "r²SCAN", "program": "dft", "known_error": "In our tests on 21 metals, its reflectance near 633 nm missed the measured one by 4 percentage points in the median, but by 19 to 28 in copper, TiN and AuAl₂, and in an earlier test by 38 in VN."}, "notes": ["The spectrum is that of independent particles, without local fields or spin–orbit coupling. The free electrons' damping isn't calculated, but taken as 0.1 eV. The transitions between bands are smeared by 0.1 eV, and their lifetimes, which would smooth peaks and dips, are left out.", "A reflectance is a flat surface's at normal incidence, and the colour is that of its mirror reflection in daylight. They and ε are means over polarisations. The film is free-standing and has that mean ε, and the sunlight is AM1.5G. The sphere is far smaller than the wavelength, and a value for a range is a mean over photon energy.", "r²SCAN puts the filled d bands of Cu too high, so any transitions from them begin too low, in a true metal by some tenths of an eV. These are the figures of the magnetic order that is given, and can change much with that order. The plasma energy and colour can be far off if the moments are false.", "The lowest plasmon is taken as the first energy at which ε₁ rises through zero with an ε₂ under 2, or under 5 if that zero is sharp.", "The remaining notes are on the crystal's structure and ground state.", "r²SCAN can give a metal moments that are too large, or that the real one lacks, and can choose the wrong order."], "caution": "The crystal's structure or ground state is in some doubt; see the notes after the results.", "structure": {"cell": {"a": 2.468, "c": 8.165}, "sites": [["Ni", "1a", 0, 0, 0], ["Ni", "2h", "1/3", "2/3", 0.2452], ["Cu", "1b", 0, 0, 0.5]], "relaxed_in": "r²SCAN", "starting_structure": "a calculated one from the Alexandria database"}, "values": {"unscreened_plasma_energy_of_free_electrons_eV": 4.95, "least_unscreened_plasma_energy_over_polarisations_eV": 3.5, "polarisation_of_plasmon_and_onset": "across c", "lowest_plasmon_eV": null, "interband_onset_eV": null, "reflectance_percent": {"450 nm": 65, "550 nm": 69, "633 nm": 72, "650 nm": 72}, "permittivity_at_633_nm": {"ε1": -17, "ε2": 25}, "interband_ε2": {"0.5 eV": 105, "0.75 eV": 72, "1 eV": 51, "1.25 eV": 36, "1.5 eV": 34, "2 eV": 23, "3 eV": 10, "5 eV": 4.2}, "plasmonic_quality_−ε1/ε2_at_633_nm": 0.67, "colour_CIELAB": {"L*": 87, "a*": 1, "b*": 3, "C*": 3}, "sunlight_absorbed_by_an_opaque_piece_percent": 29, "daylight_through_a_10_nm_film_percent": 20, "width_of_hyperbolic_range_eV": 0.0, "absorption_of_a_small_sphere_in_water_um2_per_um3": {"400 to 700 nm": 15, "700 to 1350 nm": 3.4}, "mean_interband_ε2_from_800_to_2500_nm": 55}, "ground_state": {"method": "r²SCAN", "program": "dft", "energy_above_hull_meV_per_atom": 48, "magnetic_order": "antiferromagnetic", "kind_of_order_is_decided_in_this_method": false}, "notes_on_the_results": {"notes": ["The free electrons' plasma energy is 4.95 eV (5.5 across c and 3.5 along c). The plasmon is given for light polarised across c, where the crystal conducts best. That polarisation's ε₁ first rises through zero at 5.06 eV, but with an ε₂ of 4.3 that is too damped to count as a plasmon. With such a loss a zero counts only if its width is under a fifth of its energy, and this one's width is 1.66 eV. That polarisation has no plasmon up to 24 eV.", "Up to 8 eV, the mean ε₂ of the transitions between bands has a local peak of 9.0 at 5.6 eV. For light polarised across c, the ε₂ of the transitions between bands is already over 1 at 0.3 eV, the lowest energy that is looked at, so no onset is given.", "Between 0.5 and 5 eV, a small sphere of it in water absorbs with its most prominent peak at 4.60 eV, where its cross-section for each volume is 98 μm² per μm³ and ε is −2.2 + 4.6i for the polarisation that absorbs most. The sphere's plasmon needs ε₁ near −3.5 and a small ε₂.", "From 4.90 eV to 5.06 eV, ε₁ is negative for one polarisation and positive for another. But to count as hyperbolic it has to be larger in size than ε₂ in both, and no such range is 0.05 eV wide. Within that stretch it comes nearest at 4.96 eV, where ε is −0.50 + 4.2i across c and 0.46 + 4.0i along c.", "The remaining notes are on the crystal's structure and ground state.", "Another structure of this formula, one from Alexandria in space group R-3m, lies 22 meV per atom below the crystal.", "The magnetic order is undecided, since the lowest states are too close to rank with confidence."]}, "run_times": {"this_property": ["r²SCAN single point with independent-particle optics (8 atoms, 2,916 k-points, 60 empty bands, spin-polarised): 40 min on 16 vCPUs (AMD EPYC)."]}}